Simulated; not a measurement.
{"formula": "Na2Cr2SnSe6", "space_group": "C2/m", "property": "Bader charges", "method": {"name": "r²SCAN, with Bader's analysis of the density", "program": "our DFT code", "known_error": "In our tests on over 100 crystals, our DFT code's and VASP's mean charges of an element differed by 0.01 e in the median, and by about 0.3 e at most, in perchlorates, where our DFT code's match a calculation with all the electrons."}, "notes": ["A Bader charge is not an oxidation state: in a salt it's usually smaller, and in an alloy it also counts how the atoms share the space.", "Our own script averages the atoms' charges, and gives any maximum of the density on a bond between two like atoms of a non-metal or metalloid to those atoms.", "The values leave out spin–orbit coupling.", "The remaining notes are on the crystal's structure and ground state.", "With spin–orbit coupling a gap in r²SCAN is usually too narrow, so it needn't be nearer the real one than the gap without.", "r²SCAN can choose the wrong magnetic order, or give one to a crystal that really has none."], "caution": "The crystal's structure or ground state is in some doubt; see the notes after the results.", "values": {"mean_charges_e": {"Na": 0.86, "Cr": 1.29, "Sn": 1.4, "Se": -0.95}, "mean_basin_volumes_Å3": {"Na": 9.9, "Cr": 10.8, "Sn": 16.5, "Se": 33.2}}, "structure": {"cell": {"a": 6.502, "b": 11.361, "c": 7.313, "beta": 106.62}, "sites": [["Na", "4g", 0, 0.1621, 0], ["Cr", "4h", 0, 0.3321, 0.5], ["Sn", "2c", 0, 0, 0.5], ["Se", "4i", 0.2802, 0, 0.2935], ["Se", "8j", 0.2403, 0.1754, 0.7047]], "relaxed_in": "r²SCAN", "starting_structure": "a calculated one from the Alexandria database"}, "ground_state": {"method": "r²SCAN", "program": "our DFT code", "energy_above_hull_meV_per_atom": 0, "magnetic_order": "antiferromagnetic"}, "notes_on_the_results": {"notes": ["The remaining notes are on the crystal's structure and ground state.", "The ground state's band edges weren't searched for again with spin–orbit coupling, so its gap with that may be too wide.", "Without a U, the gap in r²SCAN of a compound with moments on an open d shell can be several times too narrow."]}, "run_times": {"this_property": ["Our DFT code, r²SCAN single point with Bader charges (22 atoms, 80 k-points, spin-polarised): 1.7 min on 16 vCPUs (Intel Xeon)."]}}